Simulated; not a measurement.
{"formula": "MnGeAs2", "space_group": "I-42d", "property": "the band gap in the modified Becke–Johnson potential, a semilocal stand-in for a hybrid", "method": {"name": "the mBJ potential, starting from the crystal as relaxed in r²SCAN", "program": "VASP 6.6.1", "run_in": "mBJ", "in_general": "Tran and Blaha's potential (2009) is made for gaps. It is self-consistent on the ground state's structure and magnetic order, without spin–orbit coupling. In our tests against measured gaps, it erred by 0.2 eV without bias for 29 common s–p semiconductors, where r²SCAN was 0.55 too low. mBJ averaged 0.7 too low for wide-gap insulators, 0.4 for empty d shells and 1.3 for copper(I). Open d shells can be far off. VASP gives the potential and its levels, and our own scripts find the band edges.", "caveats": ["The authors of mBJ fitted its two parameters to the measured band gaps of 23 solids, and this crystal may have been among them."]}, "values": {"band_gap_in_mBJ_in_eV": 1.18, "excess_of_the_least_direct_gap_over_the_band_gap_in_mBJ_in_eV": 0.28}, "structure": {"cell": {"a": 5.823, "c": 11.066}, "sites": [["Mn", "4a", 0, 0, 0], ["Ge", "4b", 0, 0, 0.5], ["As", "8d", 0.2619, 0.25, 0.125]], "relaxed_in": "r²SCAN", "starting_structure": "a calculated one from the Alexandria database"}, "notes_on_the_results": {"notes": ["Band gap in mBJ, by VASP, on the structure and in the magnetic order that r²SCAN gave: 1.18 eV, indirect, from a point near k = (0.07, 0.06, 0) to the zone-boundary point k = (0, 0, 1). The least direct gap is 1.46 eV, at a point near k = (0.22, 0.06, 1). Here k is in the reciprocal axes of the conventional cell.", "The potential's strength c, which follows from the cell's mean of |∇ρ|/ρ, is 1.22. Becke and Johnson's own potential has c = 1.", "Band gap in r²SCAN itself, by our DFT code in the ground state: 1.08 eV, indirect, from Γ to the zone-boundary point k = (0, 0, 1).", "Moments within atomic spheres in mBJ: Mn 4.00 μB (r²SCAN has 4.09)."]}, "run_times": {"this_calculation": ["VASP, mBJ ground state and band-edge search, including its r²SCAN start (8 atoms, 75 k-points, spin-polarised): 6.2 min on 16 vCPUs (AMD EPYC)."]}}